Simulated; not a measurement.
{"step": "CH2OH* → CHOH* + H*", "face": "D0₂₃-ZrAl₃(110)", "about": "Part of a network of reactions for the thermal atomic layer deposition of ZrAl3 on itself. The slab was cut from the crystal at rev-vdW-DF2's lattice (a = 4.007, c = 17.296 Å), and is 8.6 Å thick, with its lowest 57% of atoms held and Al outermost. In rev-vdW-DF2 it had the lowest surface energy of 26 endings of 5 low-index faces that aren't polar, each in its smallest cell, at chemical potentials midway between those of the film's equilibria with its two neighbouring solids. In rev-vdW-DF2's tests of this slab with Cl, CO and an adatom, a finer k-mesh than the energies' moved an energy of adsorption by up to 0.03 eV (1.9%), a wider cell (where the site was the same) by 0.01 eV (0.7%), and more held layers by 0.05 eV (3.6%), where the percentages are of those energies' mean size. The film is taken to be this form of the crystal, though it may grow in another, or be amorphous.", "method": "Plane-wave PAW DFT in our DFT code. rev-vdW-DF2 made the structures and vibrations, from starts that learned potentials proposed, and r²SCAN+rVV10, optB88-vdW and RPBE are single points on those structures. optB88-vdW is close kin to rev-vdW-DF2, so their agreement shows little, and RPBE has no dispersion, so it binds large fragments too weakly. A star marks what is adsorbed. Each fragment is alone in its cell on a clean face, where a film that grows is crowded and rough. Energies are electronic, with no zero-point energy unless they say so. The slab is Al66Zr18, with its lowest 48 atoms held, in a cell of 1.47 nm² by 25 Å, with a dipole correction. Its k-mesh is 2×2 shifted for structures and 3×3 shifted for energies, which are extrapolated from a Gaussian smearing of 0.2 eV. Each energy had a search for lower electronic states. rev-vdW-DF2's also tested for a magnet, and the other methods have spin only where it found one. Wavenumbers are with the slab held still, so by the reduced mass the stretch of a bond to one of its atoms is too low, by up to about half where that atom is much the lighter. Reactants and products are each at their lowest found, and apart, from runs that aren't among those timed here. Atoms count as bonded within 1.22 times the sum of their covalent radii plus 0.1 Å, and hollows of different stacking aren't told apart.", "search": "The learned potential PET-MAD began 18 scans and 40 guesses with the bonds half made, and refined the lowest, which it also tried at 24 other places. Another learned potential climbed from 32 copies of the lowest tops. DFT tried 4 of the lowest paths, and a lower one may exist. Moves between sites and conformers are taken to be faster than the step. One calculator jumped between all these structures, which is the likely cause of any warning on its trajectory's energy.", "known_errors": ["Against 15 barriers of small molecules on Ru, Rh, Ir and NiAl, derived from measurements (three are those of functionals that match molecular beams, one of them RPBE), the mean absolute error was 0.41 eV (46% of the mean size) in rev-vdW-DF2, 0.50 (55%) in r²SCAN+rVV10, 0.35 (39%) in optB88-vdW and 0.16 (18%) in RPBE. On average rev-vdW-DF2 put the 7 from the gas 0.56 eV (77%) too low, the 5 splittings on the surface 0.29 eV (31%) too low and the 3 recombinations 0.28 eV (22%) too high. In rev-vdW-DF2, 29 differences between them of over 0.2 eV (0.87 on average) were 58% off, and 86% had the right sign. So rev-vdW-DF2 missed our pass mark (0.2 eV and 25%, with differences under 50% off and 85% right in sign). RPBE met it. Trends between faces are barely tested. No measured case had a halogen, a precursor or a large ligand, or was on Mo or a silicide.", "A random 162 steps were searched again on PET-MAD alone, about three times as hard and from another seed. In rev-vdW-DF2 its top was over 0.1 eV lower (about 14% of a typical barrier) in 24, and that much higher in 11. Only 10 of the lower ones were converged saddles that lead to the products, and those were at most 0.5 eV lower.", "As a test of the program alone, VASP made r²SCAN+rVV10 single points on the same structures for 1099 steps of smaller fragments without spin. Its barriers differed from our DFT code's by a mean 0.004 eV (0.6% of their mean size), and by at most 0.03."], "outcome": "The top is a saddle that was converged on DFT's forces, with a negative curvature along its mode. DFT relaxations from its two sides gave the structures before and after it. Those could stop at 0.05 eV/Å, so either may be a shelf and no true minimum.", "top_above_the_reactants_eV": {"rev-vdW-DF2": 1.41, "r²SCAN+rVV10": 1.53, "optB88-vdW": 1.47, "RPBE": 1.64, "range": "0.23 eV, 15% of their mean size (0.12 eV without RPBE)"}, "reaction_energy_eV": {"rev-vdW-DF2": 0.76, "r²SCAN+rVV10": 0.9, "optB88-vdW": 0.76, "RPBE": 0.76, "range": "0.14 eV, 18% of their mean size (0.14 eV without RPBE)", "signs": "agree"}, "rates": {"about": "By transition-state theory, at kT/h over the highest in free energy of the top and the two sides, with no tunnelling, diffusion or count of equivalent paths. Where two fragments meet, a constant is per site, and is to be multiplied by both coverages. The adsorbate's atoms vibrate harmonically on a rigid slab, with imaginary modes and those under 50 cm⁻¹ raised to that, which understates the entropy of what is loosely bound.", "°C": [200, 300, 400], "forward": {"rev-vdW-DF2_zero_point_change_to_the_top_eV": -0.18, "rev-vdW-DF2_prefactor_over_the_top_at_300_°C_per_s": "2.1e+12", "log10_rate_constant_per_s": {"rev-vdW-DF2": [-0.8, 1.5, 3.2], "r²SCAN+rVV10": [-2.1, 0.4, 2.3], "optB88-vdW": [-1.5, 0.9, 2.7], "RPBE": [-3.3, -0.5, 1.4], "range": [2.5, 2.0, 1.8], "range_without_RPBE": [1.3, 1.1, 0.9]}}, "backward": {"rev-vdW-DF2_zero_point_change_to_the_top_eV": 0.0, "rev-vdW-DF2_prefactor_over_the_top_at_300_°C_per_s": "1.3e+12", "log10_rate_constant_per_s": {"rev-vdW-DF2": [5.2, 6.4, 7.3], "r²SCAN+rVV10": [5.4, 6.6, 7.4], "optB88-vdW": [4.5, 5.9, 6.8], "RPBE": [2.7, 4.4, 5.5], "range": [2.7, 2.2, 1.9], "range_without_RPBE": [0.9, 0.7, 0.6]}}}, "in_rev-vdW-DF2": {"apart": {"CH2OH*": "C to 1 Al; O to 1 Al", "CHOH*": "C to 2 Al", "H*": "H to 2 Al"}, "along_the_path": {"before": {"eV_against_the_top_on_the_structures_mesh": -1.09, "parting_C1–H3_Å": 1.1, "bonded": "C to 1 Al; O to 1 Al"}, "top": {"eV_against_the_top_on_the_structures_mesh": 0.0, "parting_C1–H3_Å": 1.67, "bonded": "C to 1 Al and 1 Zr; H to 1 Zr; O to 1 Al"}, "after": {"eV_against_the_top_on_the_structures_mesh": -0.31, "parting_C1–H3_Å": 2.4, "bonded": "C to 2 Al and 1 Zr; H to 1 Al and 1 Zr; O to 1 Al"}}, "at_the_top": {"bonds_to_the_slab_Å": {"C1–Al(s)": [1.99], "C1–Zr(s)": [2.55], "H3–Zr(s)": [1.98], "O4–Al(s)": [1.91]}, "own_bonds_Å": {"C1–H2": 1.1, "C1–O4": 1.54, "O4–H5": 0.98}, "bader_charge_e": -1.64, "bader_charges_e": {"C1": -0.64, "H2": 0.03, "H3": -0.41, "O4": -1.19, "H5": 0.57}, "work_function_eV": {"clean": 4.21, "with_it": 3.96}, "d_band_centre_of_the_bonded_atoms_when_clean_eV": 1.24, "largest_move_of_a_slab_atom_Å": 0.29, "wavenumbers_cm-1": "1037i 149 227 310 386 485 551 578 704 889 1066 1200 1440 2975 3578", "structure_Å": "C1 0.00 0.00 0.87; H2 -0.69 0.08 1.72; H3 -0.51 1.55 0.51; O4 1.37 0.43 1.42; H5 1.72 -0.28 2.01; Zr(s) -0.55 1.03 -1.40; Al(s) -0.08 -1.68 -0.20; Al(s) 2.22 0.66 -0.27"}}, "run_times": ["a search for a fragment's poses with the learned potential PET-MAD (89 atoms): 390 s on 16 vCPUs (Intel Xeon).", "a search for a step's saddles with the learned potential PET-MAD (89 atoms): 1,656 s on 16 vCPUs (Intel Xeon).", "rev-vdW-DF2 search for a saddle and its ends in our DFT code, with the learned potential PET-MAD choosing the steps, 2 runs (89 atoms): 787 to 1,383 s each on 16 vCPUs (Intel Xeon).", "rev-vdW-DF2 relaxation of a slab in our DFT code (84 atoms): 34 s on 16 vCPUs (Intel Xeon).", "rev-vdW-DF2 single point on a slab in our DFT code, with a search for lower electronic states, 3 runs (84 to 89 atoms): 63 to 1,122 s each on 16 vCPUs (AMD EPYC, Intel Xeon).", "r²SCAN+rVV10 single point on a slab in our DFT code, with a search for lower electronic states, 2 runs (84 to 89 atoms): 99 to 275 s each on 16 vCPUs (AMD EPYC, Intel Xeon).", "optB88-vdW single point on a slab in our DFT code, with a search for lower electronic states, 2 runs (84 to 89 atoms): 35 to 56 s each on 16 vCPUs (AMD EPYC).", "RPBE single point on a slab in our DFT code, with a search for lower electronic states, 2 runs (84 to 89 atoms): 31 to 106 s each on 16 vCPUs (AMD EPYC, Intel Xeon).", "searches for saddles and their ends with a learned potential, and not DFT (89 atoms): 17 s on one shared H100.", "rev-vdW-DF2 force constants of an adsorbate by finite differences in our DFT code (89 atoms): 548 s on 16 vCPUs (AMD EPYC)."]}